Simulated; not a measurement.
{"formula": "Ba3GaN3", "space_group": "P6_3/m", "property": "Bader charges", "method": {"name": "r²SCAN, with Bader's analysis of the density", "program": "our DFT code", "known_error": "In our tests on over 100 crystals, our DFT code's and VASP's mean charges of an element differed by 0.01 e in the median, and by about 0.3 e at most, in perchlorates, where our DFT code's match a calculation with all the electrons."}, "notes": ["A Bader charge is not an oxidation state: in a salt it's usually smaller, and in an alloy it also counts how the atoms share the space.", "Our own script averages the atoms' charges, and gives any maximum of the density on a bond between two like atoms of a non-metal or metalloid to those atoms."], "values": {"mean_charges_e": {"Ba": 1.34, "Ga": 1.12, "N": -1.71}, "mean_basin_volumes_Å3": {"Ba": 28.7, "Ga": 14.7, "N": 19.8}}, "structure": {"cell": {"a": 8.013, "c": 5.764}, "sites": [["Ba", "6h", 0.3615, 0.0691, 0.25], ["Ga", "2c", "1/3", "2/3", 0.25], ["N", "6h", 0.1085, 0.6914, 0.25]], "relaxed_in": "r²SCAN", "starting_structure": "a calculated one from the Materials Project"}, "ground_state": {"method": "r²SCAN", "program": "our DFT code", "energy_above_hull_meV_per_atom": 0, "magnetic_order": "none"}, "notes_on_the_results": {"notes": ["The remaining notes are on the crystal's structure and ground state.", "At its size, the gap in r²SCAN is typically 20 to 40% too narrow, by our tests, and can be under half the real one."]}, "run_times": {"this_property": ["Our DFT code, r²SCAN single point with Bader charges (14 atoms, 175 k-points): 15 s on 4 vCPUs (AMD EPYC)."]}}